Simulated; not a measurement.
{"formula": "Ti6NbAl5", "space_group": "Cmmm", "property": "relaxed structure and formation energy", "method": {"name": "r²SCAN", "program": "dft", "known_error": "On alloys and other crystals with few anions or none in our tests, it missed measured formation enthalpies by 0.05 eV per atom and volumes by 1.5% on average. Its competing phases and elements may have used any of our builds. Put on one zero, their energies agreed within 0.13 meV per atom in nine of ten, but about one magnetic run in fifty ended in another state."}, "notes": ["A learned potential took the relaxation's first steps, and DFT finished it. No distortion of lower symmetry was looked for, except any that an order of spins or orbitals brings, so the crystal may be unstable against one.", "The hull is built from a list of measured and predicted phases of these elements, in the same method. Most of those were relaxed by a learned potential and then loosely by DFT, which in a few left the potential's cell as it was.", "In our tests the cohesive energies of 22 transition metals missed by 0.4 eV per atom on average, and a compound carries its elements' errors in proportion.", "The states at the Fermi level are averaged over about 0.1 eV.", "A label such as Ti1 counts that element's sites, in the structure's order.", "The formation energy is relative to ω-Ti (lower in r²SCAN than its usual form), bcc Nb and fcc Al.", "Our list of phases has no other structure of this formula, so none was compared."], "caution": "Some of these results are doubtful; see the notes after them.", "structure": {"cell": {"a": 4.536, "b": 13.661, "c": 6.311}, "sites": [["Ti", "4k", 0, 0, 0.2622], ["Ti", "8n", 0, 0.3317, 0.2423], ["Nb", "2b", 0.5, 0, 0], ["Al", "2c", 0.5, 0, 0.5], ["Al", "4i", 0, 0.1547, 0], ["Al", "4j", 0, 0.1702, 0.5]], "relaxed_in": "r²SCAN", "before_relaxation": {"source": "a calculated one from the Alexandria database", "space_group": "Cmmm", "cell": {"a": 4.547, "b": 13.7, "c": 6.327}, "sites": [["Ti", "4k", 0, 0, 0.263], ["Ti", "8n", 0, 0.3316, 0.2423], ["Nb", "2b", 0.5, 0, 0], ["Al", "2c", 0.5, 0, 0.5], ["Al", "4i", 0, 0.1546, 0], ["Al", "4j", 0, 0.1704, 0.5]]}}, "values": {"formation_energy_eV_per_atom": -0.361, "energy_above_hull_meV_per_atom": 42, "cohesive_energy_eV_per_atom": 4.74, "band_gap_eV": 0.0, "states_at_fermi_level_per_eV_per_atom": 0.78, "unenhanced_sommerfeld_coefficient_mJ_per_K2_per_mol_of_atoms": 1.83, "density_g_per_cm3": 4.37, "volume_Å3_per_atom": 16.29, "magnetic_order": "ferromagnetic", "kind_of_order_is_decided_in_this_method": false, "net_moment_μB_per_formula_unit": 0.62, "dimensions_of_bonding": 3, "is_polar": false, "nearest_neighbours_Å": {"Ti–Al": 2.68, "Ti–Nb": 2.76}, "neighbours": {"Ti1": "6 Al (2 at 2.68, 2 at 2.72 and 2 at 2.77 Å), 2 Nb at 2.81 Å and 6 Ti (1 at 3.00, 4 at 3.23 and 1 at 3.31 Å)", "Ti2": "7 Al at 2.74 to 2.86 Å, 1 Nb at 2.76 Å and 6 Ti at 3.06 to 3.25 Å", "Nb": "8 Ti (4 at 2.76 and 4 at 2.81 Å) and 6 Al (4 at 3.10 and 2 at 3.16 Å)", "Al1": "8 Ti (4 at 2.72 and 4 at 2.82 Å), 2 Nb at 3.16 Å and 4 Al at 3.25 Å", "Al2": "8 Ti (2 at 2.68, 4 at 2.74 and 2 at 2.86 Å), 2 Nb at 3.10 Å and 2 Al at 3.16 Å", "Al3": "8 Ti (2 at 2.74, 2 at 2.77 and 4 at 2.79 Å) and 6 Al (2 at 3.15, 2 at 3.16 and 2 at 3.25 Å)"}, "lowest_mixture_of_other_formulas": [{"formula": "TiAl", "space_group": "P4/mmm", "share_of_atoms": 0.583, "formation_energy_eV_per_atom": -0.444, "structure_is_from": "the Materials Project"}, {"formula": "TiNbAl", "space_group": "P6_3/mmc", "share_of_atoms": 0.25, "formation_energy_eV_per_atom": -0.377, "structure_is_by_analogy": true}, {"formula": "Ti3Al", "space_group": "P6_3/mmc", "share_of_atoms": 0.167, "formation_energy_eV_per_atom": -0.296, "structure_is_from": "the Materials Project"}], "energy_above_that_mixture_meV_per_atom": 42}, "notes_on_the_results": {"notes": ["The magnetic order is undecided, since the lowest states are too close to rank with confidence. DFT often gives a metal weak moments that the real one lacks, so this one's may not be real."]}, "run_times": {"relaxation_and_ground_state": ["The learned potential PET-MAD, first guess at the structure, which DFT may not use (12 atoms): 14 s on 4 vCPUs (AMD EPYC).", "r²SCAN single point, 8 runs (12 atoms): from 10 s (162 k-points, light settings) to 50 s (162 k-points, spin-polarised, light settings) on 4 vCPUs (AMD EPYC), summing to 2.7 min.", "r²SCAN single point, 4 runs: from 8 s (12 atoms, 480 k-points) to 38 s (24 atoms, 100 k-points, spin-polarised, light settings) on 16 vCPUs (AMD EPYC), summing to 75 s.", "r²SCAN relaxation, 2 runs (12 atoms, 5 steps): 18 s (480 k-points) and 20 s (192 k-points, spin-polarised) on 16 vCPUs (AMD EPYC).", "r²SCAN single point with band energies (12 atoms, 480 k-points, bands at 214 k-points, spin-polarised): 28 s on 16 vCPUs (Intel Xeon).", "Together these used 49 vCPU-minutes."]}}